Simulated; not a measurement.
{"formula": "MnNiPdAu", "space_group": "I-4m2", "property": "orbital make-up of the electronic states", "method": {"name": "r²SCAN, with Löwdin's projections of the states", "program": "our DFT code", "known_error": "In our tests on 61 crystals, our DFT code and VASP agreed within 0.05 eV on a centre and 1 point on a share nine times in ten, but another choice of orbitals often changes a share by 10 to 60% of itself, and typically moves a centre by 0.1 eV, or by 0.3 for an early metal's d and 0.7 for a metal's p."}, "notes": ["Our DFT code projects the states on free atoms' orbitals, made orthogonal by Löwdin's method, and our own script averages over energy, so counts and shares are approximate.", "A shell's centre is the mean energy of the middle 80% of its filled states, over all its element's atoms, and its marks are the means around their 10% and 90% points. Its count includes its share of the bonds, so a formally empty shell has one too.", "Energies are from the Fermi level, and states are counted down to −12 eV. A shell may have gaps between its marks, so its centre is a mean and needn't be a level. Weight in a distant band can pull a mark far out, and the centre too.", "Densities of states are of both spins, and are converged to about 5%, except beside narrow peaks and in dips. Those at the Fermi level are averaged over about 0.1 eV, so beside a steep edge they take in its tail.", "The rest of the states lies in shells that aren't named, such as most elements' outer s, or in no orbital, as between the atoms. Most metals' empty p shells aren't projected on, so their neighbours' counts and shares take in part of that weight.", "These states are calculated without spin–orbit coupling, which would split Au 5d.", "The remaining notes are on the crystal's structure and ground state.", "r²SCAN can give a metal moments that are too large, or that the real one lacks, and can choose the wrong order."], "values": {"filled_shells": {"Mn 3d": {"electrons_per_atom": 5.5, "centre_eV": -3.03, "lower_mark_eV": -5.3, "upper_mark_eV": -1.3}, "Ni 3d": {"electrons_per_atom": 8.9, "centre_eV": -1.48, "lower_mark_eV": -3.5, "upper_mark_eV": -0.4}, "Pd 4d": {"electrons_per_atom": 9.4, "centre_eV": -3.02, "lower_mark_eV": -5.4, "upper_mark_eV": -1.2}, "Au 5d": {"electrons_per_atom": 9.7, "centre_eV": -5.02, "lower_mark_eV": -6.1, "upper_mark_eV": -2.4}}, "states_at_the_fermi_level_per_eV_per_atom": 0.95, "mean_states_per_eV_per_atom_in_ranges_from_the_fermi_level": {"−1.5 to 0 eV": 1.44, "−0.3 to 0 eV": 1.0, "0 to 0.3 eV": 0.56, "0 to 1.5 eV": 0.41}, "shares_at_the_fermi_level_percent": {"Ni 3d": 61, "Pd 4d": 12, "Mn 3d": 7, "Au 5d": 5, "the rest": 16}, "states_at_the_fermi_level_per_eV_per_atom_of_its_element": {"Mn 3d": 0.26, "Ni 3d": 2.32, "Pd 4d": 0.45, "Au 5d": 0.18}}, "structure": {"cell": {"a": 3.915, "c": 7.501}, "sites": [["Mn", "2a", 0, 0, 0], ["Ni", "2b", 0, 0, 0.5], ["Pd", "2c", 0, 0.5, 0.25], ["Au", "2d", 0, 0.5, 0.75]], "relaxed_in": "r²SCAN", "starting_structure": "a calculated one from the Alexandria database"}, "ground_state": {"method": "r²SCAN", "program": "our DFT code", "energy_above_hull_meV_per_atom": 97, "magnetic_order": "antiferromagnetic"}, "notes_on_the_results": {"notes": ["Within 1.5 eV of the Fermi level the density of states, per eV and atom and averaged over about 0.1 eV, is highest (2.55) at −1.40 eV. It stays above half of that from −1.73 to −0.73 eV, which reaches beyond those 1.5 eV. Within 1.5 eV of the Fermi level it is lowest (0.13) at +0.45 eV."]}, "run_times": {"this_property": ["Our DFT code, r²SCAN single point with density of states (8 atoms, 405 k-points, 2,601-point k-mesh for the density of states, spin-polarised): 42 s on 16 vCPUs (Intel Xeon)."]}}